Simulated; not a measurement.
{"title": "Selective deposition: H₂ [hydrogen] on what MoOF₄ [tetrafluorooxomolybdenum] leaves on AlN(0001), with NH₂ on three in four of the top Al atoms and NH₃ on the rest", "notation": "A star marks what is bound to the surface. Where an atom is called the face's, it may be the fragment's.", "series": [{"series": "Selective deposition: H₂ [hydrogen] on what MoOF₄ [tetrafluorooxomolybdenum] leaves on each surface", "what_changes": "the surface"}, {"series": "Selective deposition: H₂ [hydrogen] on what each precursor leaves on AlN(0001), with NH₂ on three in four of the top Al atoms and NH₃ on the rest", "what_changes": "the precursor"}, {"series": "Selective deposition: each co-reactant on what MoOF₄ [tetrafluorooxomolybdenum] leaves on AlN(0001), with NH₂ on three in four of the top Al atoms and NH₃ on the rest", "what_changes": "the co-reactant"}], "method": {"slab": "The slab was cut from the bulk crystal, with 4 bilayers, and H on three in four of the back's N atoms, which fills its bands. The lowest 2 bilayers and those H are held. The best arrangements from annealing with the learned potential PET-MAD-S were at most 0.01 eV lower in DFT. It carries the product of the fastest first reaction that was found, N–H* + MoOF₄ → N–MoOF₃* + HF. For this record DFT relaxed all but the 57 held atoms of the slab's 148 (Al₄₈MoN₆₀H₃₅OF₃), in a periodic cell of 10.75 by 10.75 Å at 120° (1.00 nm²) that is 27.5 Å high.", "dft": "Plane-wave PAW DFT, with a cutoff of 570 eV (around which the plane waves fade out), the Γ point alone, Gaussian smearing of 0.01 eV and a dipole correction. Each gas is one molecule in a box, at the same cutoff. Structures were converged on r²SCAN+rVV10's own forces, to 0.03 eV/Å unless a doubt says otherwise, by our optimiser, in which a learned potential only chooses the next point. Each energy is then a single point with a search for lower electronic states, magnetic ones included. The values in HSE06-D3(BJ), optB88-vdW, rev-vdW-DF2 and ωB97M-V are such single points on r²SCAN+rVV10's structures, and not those methods' own minima or saddles.", "search_for_poses": "The bound state is the lowest unreacted one that the searches for reactions met, so only places near the reacting sites were tried.", "search_for_reactions": "The sorts of reaction were chosen by rule, from the molecule's groups and the face's sites. Each was searched with the potential PET-MAD (PET-MAD-S 1.6, learned from r²SCAN without spin), with D3(BJ) added, from many docked starts at a few sites of each kind, by climbing from half-made bonds and by driving them. A second search with a learned potential proposed further paths. DFT followed the likeliest paths of the likeliest sorts, going by their tops and by how firmly their products are held. A product is its own path's, where one was joined, and a lower one may lie at another site. A saddle has a negative curvature in DFT, and was followed down on both sides. No barrier was searched for between the gas, the bound state and a path's own start. A lower path, or another reaction altogether, may exist.", "warnings": "The optimiser's points go through the program's interface for dynamics, which can warn of a trajectory's energy whenever the search jumps to an unrelated structure. A real change of electronic state at a given structure shows against its single point, and is then listed as a doubt.", "states": "All of these are r²SCAN+rVV10's, unless a key names another method. An atom's number is its place in the cell, and a bonded neighbour is any atom within about 1.3 times the sum of the covalent radii, which at a saddle can be a mere contact. Energies count from the surface before the step, with any arriving gas far away. An imaginary wavenumber is from DFT's curvature along a direction that the optimiser's model gave, so its size is a lower limit. A slab's gap and edges are those of the whole thin slab at its k-points, surface states and underside included, so they aren't the material's own. Where a molecule has no bound empty level, its LUMO is a state of its box. The dipole is the whole cell's, and is positive where its positive end is on top. Lists of vibrations hold the other atoms still, and so can give a smaller imaginary one. Positions are those of the molecule and the atoms that hold it, with the vacuum along +z."}, "known_errors": ["This method's transition states missed our check against measurements: r²SCAN+rVV10 put 18 of 19, mostly of small molecules on silicon and metals, lower against the gas than experiments do, and was off by 0.38 eV on average (76% of their mean size, or 3.7 decades in a rate at 250 °C), and rev-vdW-DF2 by 0.30 eV (59%). A second check judged r²SCAN+rVV10's mean errors by pass marks that we fixed beforehand. Its measurements are mostly of small molecules, and its desorptions mostly of weakly bound ones, near 200 K. The 55 free-energy barriers to desorption from metals were 22% off, mostly too high, which passes, but is no better than guessing one value for all (rev-vdW-DF2 was 30% off, mostly too low, and misses). Without Au and Ag r²SCAN+rVV10's error is 32%, which would miss. The 31 on bare oxides and graphite were 18% off, which passes (rev-vdW-DF2 was 29% off, and misses). The 20 prefactors of desorption were 1.5 decades off, mostly too high, which only just passes, but is no better than guessing one value for all. The 16 free-energy barriers to a first reaction on metals were 26% off, mostly too low, which misses (rev-vdW-DF2 was 26% off, mostly too low, and misses). The 14 free-energy barriers to a layer's decomposition on metals were 51% off, mostly too high, which misses, and is no better than guessing one value for all (rev-vdW-DF2 was 50% off, and misses). The worst was four times too high, in a perfect layer that left its fragments no free site, and 3 more layers gave no value. The 10 chances that a precursor reacts at a collision were 4.2 decades off, too high in 8, which misses, and is no better than guessing one value for all (rev-vdW-DF2 was 4.0 decades off, too high in 8, and misses). About half of those references are our estimates from the dose that saturates a face, whereas the calculation is for its best site. The 12 chances that H₂ or CH₄ reacts at a collision with a metal were 1.6 decades off, too high in 12, which passes (rev-vdW-DF2 was 1.0 decades off, too high in 10, and passes). The 43 full layers' densities were 27% off, which misses. On metals the outcome was right for 42 of 43 molecules that react on heating, and 18 of 27 that leave whole, which misses. Another 5 of its slowest cases hadn't ended. No rate was checked for a precursor of Mo, Ru or Hf, on a native oxide, or for any precursor on a layer.", "In r²SCAN+rVV10, 39 bound states moved by 0.02 eV on average (1% of the binding), and by 0.2 eV at most. The tops of 34 fastest reactions moved by 0.11 eV (11% of the barrier): four were lower by 0.1 to 0.5 eV, and three were higher, the worst by 0.8 and 1.2 eV. Once a slower reaction's top fell by 0.5 eV, which made it the fastest. Both searches share their potentials and their rules for sites, so they can miss the same path.", "Outside the rates, energies are electronic ones, extrapolated to no smearing, with no zero-point, thermal or entropy terms and no spin–orbit coupling. They hold for this slab and coverage, and the slab's size wasn't varied for this case.", "The face is one ideal slab, without steps, defects or impurities other than any that its description names, and it carries one such molecule in each cell.", "These are calculated steps on ideal slabs, and no forecast of whether or where a film grows, even where the methods agree. A rule that we built on such steps called 22 of 50 published cases of selective deposition rightly (44%), where always saying “no selectivity” gets 25."], "binding": {"reference": "The binding counts from another form of the surface, 0.08 eV below the prepared one in r²SCAN+rVV10, which was met in this search, so that the surface's own rearrangement isn't taken for binding. “The surface alone” below is that form, whose levels and dipole can differ from the prepared one's.", "value": {"quantity": "adsorption energy, which is negative where it binds. With its sign turned it's the barrier to desorption, if none lies in the way of adsorption", "eV": {"r²SCAN+rVV10": -0.09, "HSE06-D3(BJ)": -0.1, "optB88-vdW": -0.11, "rev-vdW-DF2": -0.08, "ωB97M-V": -0.1}, "agreement": "The slab's 5 methods with dispersion agree on the sign, and span 0.03 eV, about a value near zero."}, "held_by": "no bond or hydrogen bond, going by distances", "shortest_distances_Å": {"its H to the face's F": 2.53}, "states": {"the surface alone": {"bonded_neighbours_Å": {"H142": "N141 1.01", "F148": "Mo144 1.91"}, "bader_charges_e": {"H142": 0.36, "F148": -0.68}, "gap_eV": {"r²SCAN+rVV10": 2.65, "HSE06-D3(BJ)": 3.22}, "band_edges_from_the_vacuum_eV": {"r²SCAN+rVV10": {"highest_filled": -6.88, "lowest_empty": -4.23}, "HSE06-D3(BJ)": {"highest_filled": -7.57, "lowest_empty": -4.36}}, "dipole_e_Å": -1.9}, "the free molecule": {"bonded_neighbours_Å": {"H149": "H150 0.74", "H150": "H149 0.74"}, "bader_charges_e": {"H149": 0.0, "H150": 0.0}, "homo_lumo_gap_eV": {"r²SCAN+rVV10": 10.91, "HSE06-D3(BJ)": 11.49}}, "the bound molecule": {"bonded_neighbours_Å": {"H142": "N141 1.01", "F148": "Mo144 1.92", "H149": "H150 0.75", "H150": "H149 0.75"}, "bader_charges_e": {"H142": 0.37, "F148": -0.68, "H149": -0.03, "H150": 0.04, "sum over the atoms from the gas": 0.0}, "gap_eV": {"r²SCAN+rVV10": 2.65, "HSE06-D3(BJ)": 3.21}, "dipole_e_Å": -1.89}}, "vibrations": {"method": "r²SCAN+rVV10, harmonic, with imaginary wavenumbers written as negative", "moving_atoms": "H2", "zero_point_energy_less_the_reactants_eV": 0.06, "wavenumbers_per_cm": [4367, 350, 272, 191, 141, 50]}, "positions_Å": "N141 9.98 1.37 16.89; H142 10.57 1.95 17.46; Mo144 7.18 -0.14 18.76; F148 8.82 0.45 19.55; H149 10.87 2.95 19.70; H150 10.29 2.49 19.80"}, "reactions": [{"sort": "transfer of its hydrogen to the fragment's F", "equation": "MoOF₃* + H₂ → MoHOF₂* + HF", "reacting_bonds": {"where_the_path's_search_began": "at the grafted Mo, with the molecule's hydrogen going straight to the F", "bonds_to_form": ["Mo144–H149"], "bonds_to_break": ["H149–H150", "Mo144–F148"], "pairs_that_the_search_drew_together": ["H150–F148"]}, "outcome": "One saddle was found on the path.", "reference": "Its energies count from another form of the surface, 0.10 eV below the prepared one in r²SCAN+rVV10, unlike the binding's. A barrier from the bound molecule, and the rates, take each state from its own form of the surface, and the plain difference of the two states' energies is 0.02 eV smaller.", "values": [{"quantity": "barrier, from the bound molecule to the highest saddle", "eV": {"r²SCAN+rVV10": 1.35, "HSE06-D3(BJ)": 1.37, "optB88-vdW": 1.38, "rev-vdW-DF2": 1.33, "ωB97M-V": 1.53}, "agreement": "The slab's 5 methods with dispersion span 0.20 eV, or 15% of r²SCAN+rVV10's value."}, {"quantity": "energy of the highest saddle, from the reactants apart", "eV": {"r²SCAN+rVV10": 1.27, "HSE06-D3(BJ)": 1.27, "optB88-vdW": 1.28, "rev-vdW-DF2": 1.24, "ωB97M-V": 1.43}, "agreement": "The slab's 5 methods with dispersion agree on the sign, and span 0.19 eV, or 15% of r²SCAN+rVV10's value."}, {"quantity": "reaction energy with all the products on the surface, from the reactants apart", "eV": {"r²SCAN+rVV10": 1.13, "HSE06-D3(BJ)": 1.04, "optB88-vdW": 1.18, "rev-vdW-DF2": 1.15, "ωB97M-V": 1.14}, "agreement": "The slab's 5 methods with dispersion agree on the sign, and span 0.14 eV, or 12% of r²SCAN+rVV10's value."}, {"quantity": "reaction energy with the by-product in the gas, from the reactants apart", "eV": {"r²SCAN+rVV10": 1.62, "HSE06-D3(BJ)": 1.38, "optB88-vdW": 1.61, "rev-vdW-DF2": 1.54, "ωB97M-V": 1.47}, "agreement": "The slab's 5 methods with dispersion agree on the sign, and span 0.24 eV, or 15% of r²SCAN+rVV10's value."}, {"quantity": "desorption energy of the by-product, which includes the surface's relaxation afterwards, with no barrier searched for", "eV": {"r²SCAN+rVV10": 0.5, "HSE06-D3(BJ)": 0.34, "optB88-vdW": 0.43, "rev-vdW-DF2": 0.39, "ωB97M-V": 0.33}, "agreement": "The slab's 5 methods with dispersion agree on the sign, and span 0.17 eV, or 34% of r²SCAN+rVV10's value."}], "notes": ["The search met a form of the surface 0.10 eV below the one that it began from, and energies count from the lower. A state that doesn't share that form may be too high by about as much."], "states": [{"state": "the path's start", "is": "a minimum", "energy_eV": -0.02, "lengths_Å": {"Mo144–H149": 2.75, "H149–H150": 0.75, "Mo144–F148": 2.06, "H150–F148": 2.69}}, {"state": "the saddle", "is": "a saddle", "energy_eV": 1.27, "lengths_Å": {"Mo144–H149": 1.98, "H149–H150": 0.9, "Mo144–F148": 3.1, "H150–F148": 1.27}, "angles_deg": {"H150–H149–Mo144": 99, "F148–Mo144–H149": 44}, "imaginary_wavenumber_per_cm": 375, "bonded_neighbours_Å": {"Mo144": "O145 1.70, N133 1.75, F146 1.90, F147 1.90, H149 1.98", "F148": "H150 1.27", "H149": "H150 0.90, Mo144 1.98", "H150": "H149 0.90, F148 1.27"}, "bader_charges_e": {"Mo144": 2.57, "F148": -0.75, "H149": -0.35, "H150": 0.42}, "gap_eV": {"r²SCAN+rVV10": 2.64, "HSE06-D3(BJ)": 3.21}, "dipole_e_Å": -1.73}, {"state": "the path's end", "is": "a minimum", "energy_eV": 1.13, "lengths_Å": {"Mo144–H149": 1.83, "H149–H150": 1.26, "Mo144–F148": 3.46, "H150–F148": 0.99}, "bonded_neighbours_Å": {"Mo144": "O145 1.72, N133 1.76, H149 1.83, F147 1.91, F146 1.91", "F148": "H150 0.99", "H149": "Mo144 1.83", "H150": "F148 0.99"}, "bader_charges_e": {"Mo144": 2.54, "F148": -0.76, "H149": -0.45, "H150": 0.65}, "gap_eV": {"r²SCAN+rVV10": 2.65, "HSE06-D3(BJ)": 3.21}, "dipole_e_Å": -1.84}, {"state": "the surface after the step", "is": "a minimum", "lengths_Å": {"Mo144–H149": 1.76}, "bonded_neighbours_Å": {"Mo144": "O145 1.72, H149 1.76, N133 1.77, F147 1.90, F146 1.98", "H149": "Mo144 1.76"}, "bader_charges_e": {"Mo144": 2.49, "H149": -0.39}, "gap_eV": {"r²SCAN+rVV10": 2.59, "HSE06-D3(BJ)": 3.11}, "band_edges_from_the_vacuum_eV": {"r²SCAN+rVV10": {"highest_filled": -6.73, "lowest_empty": -4.14}, "HSE06-D3(BJ)": {"highest_filled": -7.35, "lowest_empty": -4.24}}, "dipole_e_Å": -1.85}, {"state": "the leaving gas", "is": "a molecule of HF", "lengths_Å": {"H150–F148": 0.92}, "bonded_neighbours_Å": {"F148": "H150 0.92", "H150": "F148 0.92"}, "bader_charges_e": {"F148": -0.72, "H150": 0.72}, "homo_lumo_gap_eV": {"r²SCAN+rVV10": 9.74, "HSE06-D3(BJ)": 10.74}}], "vibrations_at_its_top": {"method": "r²SCAN+rVV10, harmonic, with imaginary wavenumbers written as negative", "moving_atoms": "H5F2", "zero_point_energy_less_the_reactants_eV": 0.12, "wavenumbers_per_cm": [3438, 3225, 3099, 2248, 1469, 1284, 1231, 1154, 1136, 1112, 1036, 1001, 642, 636, 559, 361, 231, 186, 170, 131, -331]}, "positions_Å": {"the saddle": "N133 7.19 -0.15 17.07; Mo144 7.07 -0.08 18.81; O145 5.85 1.05 19.19; F146 6.07 -1.65 19.21; F147 8.57 1.00 19.24; F148 8.68 -2.72 18.90; H149 8.15 -1.04 20.16; H150 8.38 -1.76 19.67", "the surface after the step": "N133 7.16 -0.04 17.00; Mo144 7.12 -0.15 18.77; O145 5.66 -0.83 19.37; F146 8.12 -1.85 18.91; F147 6.74 1.66 19.18; H149 8.57 0.28 19.67"}}, {"sort": "transfer of its hydrogen to the fragment's O", "equation": "MoOF₃* + H₂ → MoHF₃(OH)*", "outcome": "DFT joined no sound path from the reactants to the product. Nor did it find a saddle near the proposed top.", "reference": "Its energies count from another form of the surface, 0.08 eV below the prepared one in r²SCAN+rVV10.", "values": [{"quantity": "barrier, from the bound molecule to the constrained top", "eV": {"r²SCAN+rVV10": 1.86, "HSE06-D3(BJ)": 1.91, "optB88-vdW": 1.96, "rev-vdW-DF2": 1.88, "ωB97M-V": 2.06}, "agreement": "The slab's 5 methods with dispersion span 0.20 eV, or 11% of r²SCAN+rVV10's value."}, {"quantity": "energy of the constrained top, from the reactants apart", "eV": {"r²SCAN+rVV10": 1.78, "HSE06-D3(BJ)": 1.82, "optB88-vdW": 1.85, "rev-vdW-DF2": 1.8, "ωB97M-V": 1.96}, "agreement": "The slab's 5 methods with dispersion agree on the sign, and span 0.18 eV, or 10% of r²SCAN+rVV10's value."}, {"quantity": "reaction energy with all the products on the surface, from the reactants apart", "eV": {"r²SCAN+rVV10": 0.76, "HSE06-D3(BJ)": 0.65, "optB88-vdW": 0.9, "rev-vdW-DF2": 0.87, "ωB97M-V": 0.63}, "agreement": "The slab's 5 methods with dispersion agree on the sign, and span 0.27 eV, or 36% of r²SCAN+rVV10's value."}], "notes": ["The search met a form of the surface 0.08 eV below the one that it began from, and energies count from the lower. A state that doesn't share that form may be too high by about as much.", "HSE06-D3(BJ)'s values are less sure, since the program warned of the constrained top (dispersion reference change)."], "states": [{"state": "the constrained top", "lengths_Å": {"H150–O145": 1.11, "Mo144–H149": 2.03, "H149–H150": 1.18}, "bonded_neighbours_Å": {"Mo144": "N133 1.76, F146 1.89, F147 1.90, F148 1.92, O145 1.91, H150 2.02, H149 2.03", "O145": "H150 1.11, Mo144 1.91", "H149": "Mo144 2.03", "H150": "O145 1.11, Mo144 2.02"}, "bader_charges_e": {"Mo144": 2.73, "O145": -1.12, "H149": -0.48, "H150": 0.5}, "gap_eV": {"r²SCAN+rVV10": 1.8, "HSE06-D3(BJ)": 2.32}, "dipole_e_Å": -2.08}, {"state": "the surface after the step", "is": "a minimum", "energy_eV": 0.76, "lengths_Å": {"H150–O145": 0.97, "Mo144–H149": 1.68, "H149–H150": 2.92}, "bonded_neighbours_Å": {"Mo144": "H149 1.68, N133 1.73, F148 1.92, F146 1.96, F147 2.07, O145 1.95", "O145": "H150 0.97, Mo144 1.95", "H149": "Mo144 1.68", "H150": "O145 0.97"}, "bader_charges_e": {"Mo144": 2.5, "O145": -1.09, "H149": -0.22, "H150": 0.57, "sum over the atoms from the gas": 0.35}, "gap_eV": {"r²SCAN+rVV10": 2.61, "HSE06-D3(BJ)": 3.18}, "band_edges_from_the_vacuum_eV": {"r²SCAN+rVV10": {"highest_filled": -6.78, "lowest_empty": -4.17}, "HSE06-D3(BJ)": {"highest_filled": -7.48, "lowest_empty": -4.3}}, "dipole_e_Å": -1.87}]}], "rates": {"about": "Rates are by transition-state theory, from each named method's energies on r²SCAN+rVV10's structures, with a value for each temperature. The spread is the range of the methods' logarithms. rev-vdW-DF2 and optB88-vdW are close kin, so their agreement shows little. Gases are ideal, with their translation, rigid rotation, symmetry number and spin. Calculated vibrations are r²SCAN+rVV10's harmonic ones, of the whole molecule and of the surface's light atoms that it engages. A small imaginary one counts as real, and any under 50 cm⁻¹ is raised to that. Estimated vibrations come from a rule of ours, which turns a gas's rigid motions into soft vibrations and is fitted to calculated ones, so their prefactors are only typical ones. On 919 calculated states, most of them outside that fit, it misses the free energy's thermal part by 12% on average (about 13-fold in a rate at 280 °C), and by far more with bulky ligands, so it's shifted to match a like calculated state where there is one. Where H₂ meets a precursor's fragment, the estimate for a top or an added product is instead the median of the like calculated ones, which misses those by 7% on average. Every site is taken to cover 0.2 nm², to match the calculated one, to ignore its neighbours and to trap each molecule that strikes it while it's empty. Desorption follows from that by detailed balance. “At once” marks a constant over kT/h, about 10¹³ s⁻¹, where this theory fails and no spread is given. A reaction's rate is how fast an unreacted site is converted for good, if that were its only reaction. A product can fall back until its by-product leaves, or until a further step uses it up, which is assumed to take a second. Only the time that a site spends unreacted is counted, so a rate can exceed that step's. The rate includes the wait for a molecule, so it can't exceed the collisions, and methods that all reach that limit may still differ on the barrier. Tunnelling, other conformers and a weakly bound molecule's free gliding are left out, so the spread isn't the whole error. These are single steps on an ideal face, and not rates of growth.", "celsius": [150, 250, 350, 450], "log10_collisions_with_a_site_per_second": [5.3, 5.2, 5.2, 5.1], "the_whole_molecule": {"vibrations": "calculated", "entropy_of_adsorption_J_per_mol_K_at_250_C_and_1_bar": -72, "desorption": {"log10_prefactor_per_second_at_250_C": 12.8, "arrhenius_activation_energy_eV_at_250_C": {"optB88-vdW": 0.02, "HSE06-D3(BJ)": 0.01, "ωB97M-V": 0.0}, "log10_rate_constant_per_second": {"r²SCAN+rVV10": [12.8, 12.8, 12.8, 12.8], "rev-vdW-DF2": [12.9, 12.8, 12.8, 12.8], "optB88-vdW": [12.6, 12.6, 12.6, 12.6], "HSE06-D3(BJ)": [12.7, 12.7, 12.7, 12.7], "ωB97M-V": [12.7, 12.7, 12.7, 12.7], "spread": [0.3, 0.2, 0.2, 0.2]}}, "log10_share_of_sites_taken_if_it_did_not_react": {"r²SCAN+rVV10": [-7.6, -7.6, -7.6, -7.6], "rev-vdW-DF2": [-7.6, -7.6, -7.7, -7.6], "optB88-vdW": [-7.3, -7.4, -7.5, -7.5], "HSE06-D3(BJ)": [-7.4, -7.5, -7.5, -7.5], "ωB97M-V": [-7.4, -7.5, -7.5, -7.5], "spread": [0.3, 0.2, 0.2, 0.1]}}, "reactions": [{"equation": "MoOF₃* + H₂ → MoHOF₂* + HF", "vibrations": "calculated", "over_its_transition_state_from_the_bound_molecule": {"log10_prefactor_per_second_at_250_C": 10.3, "arrhenius_activation_energy_eV_at_250_C": {"r²SCAN+rVV10": 1.33, "rev-vdW-DF2": 1.3, "optB88-vdW": 1.36, "HSE06-D3(BJ)": 1.34, "ωB97M-V": 1.5}, "log10_rate_constant_per_second": {"r²SCAN+rVV10": [-5.6, -2.5, -0.5, 1.0], "rev-vdW-DF2": [-5.2, -2.3, -0.3, 1.2], "optB88-vdW": [-5.9, -0.7, 0.8], "HSE06-D3(BJ)": [-5.7, -2.7, -0.6, 0.9], "ωB97M-V": [-7.6, -4.2, -1.9, -0.2]}}, "log10_reverse_rate_constant_per_second": {"r²SCAN+rVV10": [11.5, 11.7, 11.9, 12.0], "rev-vdW-DF2": [12.1, 12.2, 12.3, 12.3], "optB88-vdW": [12.1, 12.2, 12.3, 12.3], "HSE06-D3(BJ)": [10.4, 10.9, 11.2, 11.4], "ωB97M-V": [9.7, 10.3, 10.7, 10.9], "spread": [2.4, 1.9, 1.6, 1.4]}, "desorption_of_its_by_product": {"log10_prefactor_per_second_at_250_C": 15.5, "arrhenius_activation_energy_eV_at_250_C": {"r²SCAN+rVV10": 0.44, "rev-vdW-DF2": 0.34, "optB88-vdW": 0.38, "HSE06-D3(BJ)": 0.29, "ωB97M-V": 0.28}, "log10_rate_constant_per_second": {"r²SCAN+rVV10": [10.2, 11.2, 11.9, 12.4], "rev-vdW-DF2": [11.5, 12.3, 12.8, 13.1], "optB88-vdW": [11.0, 11.9, 12.5, 12.9], "HSE06-D3(BJ)": [12.1, 12.7, "at once", "at once"], "ωB97M-V": [12.2, 12.8, "at once", "at once"], "spread": [2.0, 1.6, null, null]}}, "log10_chance_that_a_colliding_molecule_reacts_before_it_leaves": {"r²SCAN+rVV10": [-19.7, -16.0, -13.6, -11.9], "rev-vdW-DF2": [-18.8, -15.4, -13.2, -11.7], "optB88-vdW": [-19.6, -15.9, -13.6, -11.9], "HSE06-D3(BJ)": [-18.4, -15.4, -13.3, -11.8], "ωB97M-V": [-20.3, -16.9, -14.6, -12.9], "spread": [1.9, 1.5, 1.4, 1.2]}, "log10_rate_per_site_per_second_if_it_were_the_only_reaction": {"r²SCAN+rVV10": [-14.5, -10.8, -8.4, -6.8], "rev-vdW-DF2": [-13.5, -10.2, -8.0, -6.5], "optB88-vdW": [-14.3, -10.7, -8.4, -6.8], "HSE06-D3(BJ)": [-13.2, -10.2, -8.1, -6.6], "ωB97M-V": [-15.0, -11.7, -9.4, -7.7], "spread": [1.8, 1.5, 1.4, 1.2]}}, {"equation": "MoOF₃* + H₂ → MoHF₃(OH)*", "note": "A constrained structure stands in for its transition state, so its rate is rough. By r²SCAN+rVV10 at 150 °C its product mostly falls back, so its rate rests on the assumed further step, and would be higher if that is quicker.", "vibrations": "calculated and estimated", "over_its_transition_state_from_the_bound_molecule": {"log10_prefactor_per_second_at_250_C": 10.3, "log10_rate_constant_per_second": {"r²SCAN+rVV10": [-11.5, -7.4, -4.5, -2.5], "rev-vdW-DF2": [-11.8, -7.5, -4.7, -2.6], "optB88-vdW": [-12.7, -8.3, -5.3, -3.1], "HSE06-D3(BJ)": [-12.2, -7.9, -5.0, -2.9], "ωB97M-V": [-13.9, -9.3, -6.1, -3.9], "spread": [2.4, 1.9, 1.6, 1.4]}}, "log10_rate_per_site_per_second_if_it_were_the_only_reaction": {"r²SCAN+rVV10": [-21.4, -19.3, -17.9, -16.9], "rev-vdW-DF2": [-22.6, -20.3, -18.7, -17.6], "optB88-vdW": [-23.0, -20.6, -19.0, -17.8], "HSE06-D3(BJ)": [-20.2, -18.2, -17.0, -16.1], "ωB97M-V": [-21.4, -18.1, -16.8, -16.0], "spread": [2.5, 2.2, 1.8]}}]}, "run_times": ["r²SCAN+rVV10 relaxation, with the learned potential PET-MAD choosing the steps, 11 runs (148 to 150 atoms): 35 to 235 s each on 16 vCPUs (AMD EPYC, Intel Xeon).", "r²SCAN+rVV10 single point, with a search for lower electronic states, 15 runs (148 to 150 atoms): 73 to 200 s each on 16 vCPUs (AMD EPYC, Intel Xeon).", "r²SCAN+rVV10 relaxation of a molecule in the DFT code, with the learned potential PET-MAD choosing the steps, 2 runs (2 atoms): 11 to 24 s each on 8 vCPUs (AMD EPYC, Intel Xeon).", "r²SCAN+rVV10 single point of a molecule in the DFT code, with a search for lower electronic states, 2 runs (2 atoms): 14 to 20 s each on 8 vCPUs (AMD EPYC).", "search for the step's paths with the learned potential PET-MAD and D3(BJ), 2 runs (150 atoms): 2,154 to 3,103 s each on 16 vCPUs (Intel Xeon).", "first guesses at the step's saddles with the learned potential PET-MAD and D3(BJ), 2 runs (150 atoms): 288 to 363 s each on 16 vCPUs (Intel Xeon).", "searches for saddles and their ends with a learned potential, and not DFT, 6 runs (150 atoms): 8 to 102 s each on one shared H100.", "turning groups about their bonds, with no energies, 2 runs: 4 s each on 4 vCPUs (AMD EPYC).", "checks of the proposed structures with the learned potential PET-MAD and D3(BJ), 2 runs (150 atoms): 110 to 116 s each on 8 vCPUs (Intel Xeon).", "r²SCAN+rVV10 search for saddles and their ends in the DFT code, with the learned potential PET-MAD choosing the steps, 2 runs (150 atoms): 719 to 3,830 s each on 32 vCPUs (AMD EPYC, Intel Xeon).", "anneals by molecular dynamics, and relaxations with a learned potential, and not DFT, 2 runs (148 to 150 atoms): 31 to 54 s each on one shared H100.", "rev-vdW-DF2 single point of a molecule in the DFT code, with a search for lower electronic states, 2 runs (2 atoms): 11 to 16 s each on 8 vCPUs (AMD EPYC, Intel Xeon).", "optB88-vdW single point of a molecule in the DFT code, with a search for lower electronic states, 2 runs (2 atoms): 9 to 23 s each on 8 vCPUs (AMD EPYC).", "HSE06-D3(BJ) single point of a molecule in the DFT code, with a search for lower electronic states, 2 runs (2 atoms): 13 to 26 s each on 8 vCPUs (AMD EPYC).", "ωB97M-V single point of a molecule in the DFT code, with a search for lower electronic states, 2 runs (2 atoms): 33 to 44 s each on 8 vCPUs (AMD EPYC).", "rev-vdW-DF2 single point, with a search for lower electronic states, 5 runs (148 to 150 atoms): 37 to 283 s each on 16 vCPUs (AMD EPYC, Intel Xeon).", "optB88-vdW single point, with a search for lower electronic states, 5 runs (148 to 150 atoms): 38 to 273 s each on 16 vCPUs (AMD EPYC, Intel Xeon).", "HSE06-D3(BJ) single point, with a search for lower electronic states, 5 runs (148 to 150 atoms): 117 to 193 s each on 16 vCPUs (AMD EPYC, Intel Xeon).", "ωB97M-V single point, with a search for lower electronic states, 5 runs (148 to 150 atoms): 418 to 445 s each on 16 vCPUs (AMD EPYC).", "rev-vdW-DF2 single points on 4 structures in the DFT code, with a search for lower electronic states (150 atoms): 160 s on 16 vCPUs (AMD EPYC).", "optB88-vdW single points on 4 structures in the DFT code, with a search for lower electronic states (150 atoms): 198 s on 16 vCPUs (Intel Xeon).", "HSE06-D3(BJ) single points on 4 structures in the DFT code, with a search for lower electronic states (150 atoms): 1,503 s on 16 vCPUs (Intel Xeon).", "ωB97M-V single points on 4 structures in the DFT code, with a search for lower electronic states (150 atoms): 1,491 s on 16 vCPUs (AMD EPYC).", "search for the lowest product with the learned potential PET-MAD and D3(BJ) (150 atoms): 386 s on 16 vCPUs (AMD EPYC).", "r²SCAN+rVV10 search near a path's top in the DFT code, with the learned potential PET-MAD choosing the steps (150 atoms): 638 s on 16 vCPUs (Intel Xeon).", "r²SCAN+rVV10 force constants by finite differences in the DFT code, 7 runs (148 to 150 atoms): 54 to 471 s each on 16 vCPUs (AMD EPYC, Intel Xeon).", "r²SCAN+rVV10 force constants by finite differences in the DFT code, 2 runs (2 atoms): 23 to 37 s each on 8 vCPUs (AMD EPYC)."]}